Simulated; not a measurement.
{"film": "MoSi2", "face": "tetragonal MoSi₂(110)", "precursor": "MoCl5", "co_reactants": ["SiH3N(CH3)2"], "about": "A calculated cycle of thermal atomic layer deposition (ALD), in growth on one face of the film itself, so it says nothing of nucleation on another material. Its values are calculated, and use a measurement only where they say so. The precursor and the process may never have been tried, and volatility wasn't calculated. * marks an adsorbed species, (g) a gas and (s) a solid. Formulas show which atoms are joined, and no multiple bonds.", "caveat": "In rev-vdW-DF2's tests of this slab with Cl, CO and an adatom, a finer k-mesh than the energies' moved an energy of adsorption by up to 0.005 eV (0.2%), a wider cell (where the site was the same) by 0.007 eV (0.3%), and more held layers by 0.04 eV (2.1%), where the percentages are of those energies' mean size. The film is taken to be this form of the crystal, though it may grow in another, or be amorphous.", "series": ["Thermal ALD on tetragonal MoSi₂(110) with SiH3N(CH3)2, in which the metal's precursor changes", "Thermal ALD on tetragonal MoSi₂(110) from MoCl5, in which the co-reactant changes", "Thermal ALD from MoCl5 and SiH3N(CH3)2, in which the film or its face changes"], "conditions": "MoCl5 at 10 Pa for 2 s, then SiH3N(CH3)2 at 100 Pa for 10 s, each followed by 5 s in vacuum.", "method": {"slab": "The slab was cut from the crystal at rev-vdW-DF2's lattice (a = 3.215, c = 7.867 Å), and is 6.8 Å thick, with its lowest 50% of atoms held and Mo and Si outermost. In rev-vdW-DF2 its surface energy is 8% above that of the lowest face that was tried, (112), at chemical potentials midway between those of the film's equilibria with its two neighbouring solids.", "dft": "Plane-wave PAW DFT in our DFT code. Each adsorbed fragment and each step was calculated alone on a slab about 11 to 14 Å wide. Learned potentials proposed poses and paths, and rev-vdW-DF2 gave the structures and the adsorbates' harmonic vibrations. r²SCAN+rVV10, optB88-vdW and RPBE are single points on those. optB88-vdW is close kin to rev-vdW-DF2, so their agreement shows little. RPBE has no dispersion, and can leave a molecule unbound on those structures, which acts as a false barrier to its landing, so its kinetics means little for bulky precursors.", "network": "The steps were listed by rule: the loss of each ligand, the scissions of small fragments, chosen transfers of H and of ligands, and the ways to volatile products. A step outside that list may be faster. A metal complex or silane that any of our cycles doses is taken only in the pose in which it lands, even where a step makes it on the face. Some have a form that is lower by 0.2 to about 2 eV, so such a step can be far too slow. A larger ligand breaks down only by the one or two routes that a rough search with the learned potential PET-MAD found easiest, and takes H in one order. That choice matters: for one Ru precursor, adding other cycles' carbon fragments cut the growth 7 to 600 times, and the precursor's own deposition thousands of times.", "rates": "Harmonic transition-state theory, on the adsorbates' own modes less a saddle's lowest, with those under 50 cm⁻¹ raised to that, and ideal gases with their full entropy. There's no tunnelling, and equivalent paths count once. Diffusion and a molecule's landing in its adsorbed state are assumed to have no barrier. An atom joins or leaves a solid, with no barrier, as a bare adatom. On a flat face a lone one usually lies well above the solid, so the last ligand may leave more easily at a real step or island. A metal atom can also do so with one of the face's O, as at a kink, and in a further run with one halogen. Either can give etching, which may or may not be real. Where DFT's layers of a compound film's own elements, or of Al or Zn, gather into islands, atoms also pass straight between those and the solids, which can speed etching as well as growth, though a step's values are a lone adatom's. Other atoms first have to leave theirs.", "simulation": "Our own mean-field rate equations, with 15 sites a nm² and nothing fitted to measurements, ran from the clean face for up to 100 cycles. Residues can go on building up for thousands, so even a growth that isn't marked as still changing may later fall, or stop. By-products never return, one with a metal, Si or B but no C or H leaves no faster than its vapour pressure in that functional allows (where it isn't also a reactant, and the calculated solids and 100 Pa of O2 can make it up; RPBE's is often many powers of ten above the others', and can give false etching), and the face keeps its structure. In a cycle, residues stay on top and block the face, and a solid that their chemical potentials favour is only noted. The precursor was also run by itself, on the steps that all its cycles on this face share, and once more with its metal's carbides, nitrides, oxides and phosphides free to grow and one atomic layer of the film within reach. Any carbon of its own can also become graphite, with no barrier, in a third such run, and in no other. In those three its own O, and its N except on a nitride, are crowded as its other fragments are. No other solid has a surface of its own, so the model can miss the growth of an oxide that ends a real window. The cycles ended sooner only where they repeated exactly, or were very slow to integrate. Any others are marked as still changing if their deposit varied by over 5% plus 0.005 atoms a nm² in the last 30, unless they swing. A swing's mean can depend on the time steps. The metal and each calculated compound of the film's two elements can grow, with no barrier to nucleation or to mixing, though a bare metal atom reaches a compound only through its pure solid, and one atomic layer of the earlier film can react in each cycle, or in the whole of a reactant's run by itself. Many windows rest on that depth. Si or B that nothing takes up stays adsorbed, so its dose limits itself by assumption. Bare foreign adatoms that are under 1e-20 a site name no solid, unless the face also holds islands of them, or bare carbon chains.", "crowding": "A fragment's binding weakens as in DFT's layers of it, or of one with the same two or more atoms other than H, and steeply beyond the densest, which a small cell can make too sharp for a large ligand. Any other, and NH3, is raised by the layer's spreading pressure times its van der Waals footprint, and if it's volatile by at most its binding. Any attraction in DFT's layers is left out, unless single atoms gather into islands. A gas with a calculated vapour pressure counts as volatile above 1e-4 Pa, a sharp switch that can itself start or stop the growth. Only this cycle's own layers lend their curves, so another cycle on this face may crowd the same fragment differently. A molecule that may lie on top of the layer takes almost no room, so one that evaporates slowly can pile up past a layer. A metal complex's saddle is raised as its reactants are, and any other by the mean of its two sides. There are no hydrogen bonds between unlike species, so NH3 and H2O are hindered too much. In 5678 of our rev-vdW-DF2 calculations of a fragment or a saddle in a layer of another, made after this rule was chosen, the mean rise was 0.52 eV, and 0.80 eV by this rule, whose mean error was 0.50 eV (77% of the rises' mean size). 40% of those layers were of O, CO, Cl or F, and 75% on pure metals. A full layer can jam, since a step's products need their whole size in it, which can give a false lack of growth. Growth can be very sensitive to those sizes: making one residue 7% smaller cut one cycle's a hundredfold, and giving fragments that differ only in H their own sizes, in place of one, moved some onsets by over 200 K, in several functionals alike. The model also assumes that H crowds only H, that bare metal atoms crowd only each other, that a co-reactant's own O, N, halogen, Si, B, Al or Zn species crowd only each other (but for O beside a halide or oxide precursor), and that all the rest crowd each other. In DFT's layers those groups do crowd each other. The assumption stands in for a real layer's defects and for reactions on top of it, so the groups' amounts can add up to more than a real face holds. One further run has a single group. Where a layer was calculated in two cells, and its lone fragment binds more strongly in the wider one than in the narrower, that gain is left out, as is any smaller repulsion."}, "checks_against_measurements": ["This model missed our pass mark against published processes (70% of each outcome right, and temperatures within 50 K, better than guessing their median and 75% in order). So did an earlier version, whose cases guided its changes. It ran at its own doses, on flat faces, and is fitted to no case, but wasn't built blind to any. Growth counted, self-limited or not, at any temperature that the paper tried, unless one foreign solid stayed favoured. The figures are rev-vdW-DF2's. Its new cases are too few for a pass. Of 6 processes that grew the metal, it grew it in 3, but all of those are just old cases with one more dose. In 6 that grew an oxide or a nitride, it grew no metal, but nothing else either. For 7 precursors, its temperatures of decomposition were a mean 219 K from the published ones (42% of the absolute temperature; +162 K with its sign), or 120 K (23%; +40 K) if their carbon can become graphite, against 85 K for guessing their median. Many of the published ones are only upper bounds, and one is disputed. On the old cases, which are no test of the changes, it grew the metal in 19 of the 24 that did (RPBE in 4, and rev-vdW-DF2 in 2 if every adsorbate crowds every other), and wrongly in 3 of the 11 that didn't. It was off by 78 K (16%; +58 K) in 18 lowest reported temperatures of growth, against 47 K for guessing, and by 267 K (50%; +255 K) in 8 of decomposition, or 126 K (24%; +37 K) with graphite, against 86 K. Temperatures outside 50 to 650 °C count as those ends, and without graphite 9 of the 15 precursors didn't decompose below 650 °C. Most of the processes that grew the metal burn the ligands of Ru, Rh or Ir, and none confirms the model's growth from a chloride, or of a silicide or an aluminide.", "The model also missed our pass mark on published processes for Co, Cu, Ni, Pt, W and four nitrides, with no silicide or aluminide among them. They were listed beforehand, but the model was then changed after runs on closely related cycles, and a few weren't calculated. In rev-vdW-DF2 it grew the metal in 13 of 15 that did (7 if every adsorbate crowds every other, and 4 in RPBE), though two of those were only a Cu precursor's own decomposition. The count stayed at 13 until more of nitrogen's steps were added, which made it 14, but that came after these results had been seen, so the gain is no test. It grew the metal in just 2 of 12 more that had been set aside as poorer tests. It grew a conducting nitride in 2 of 10 that did, and only from 450 °C. Of 28 that gave an oxide, another nitride or nothing, it wrongly grew the conductor in 11 (4 with that crowding), and nothing in 14. With O₂ or O₃ as the only co-reactant, all 12 processes of Co, Cu, Ni and W really gave oxides, but it gave the metal in 7. It was off by a mean 122 K (23% of the absolute temperature; +89 K with its sign) in 11 lowest reported temperatures of growth, most of all on the nitrides, against 79 K for guessing their median. In 11 temperatures of decomposition, many only bounds and none on Cu or Ni, it was off by 264 K (51%; +264 K), or 135 K (26%; +84 K) with graphite, against 66 K. Those figures count as 650 °C the 2 that didn't grow below that, and the 7 that didn't decompose (1 with graphite).", "Against the tabulated enthalpies of 26 whole reactions of 12 precursors (halides, carbonyls and RuO₄), for each molecule of precursor, the mean absolute error was 1.57 eV (47% of the mean size) in rev-vdW-DF2, 1.59 (47%) in r²SCAN+rVV10, 1.94 (57%) in optB88-vdW and 1.76 (52%) in RPBE. Every one was too far uphill in every method, so the methods' spread doesn't show this error. VASP repeated three of them in all but RPBE, and was a further 0.05 to 0.36 eV uphill (2% to 13% of the error). In rev-vdW-DF2, 93 differences between them of over 0.3 eV (5.1 on average) were 15% off, and 95% had the right sign. So rev-vdW-DF2 missed our pass mark (0.5 eV and 15%). For 3 that burn two precursors' ligands, the mean absolute error was 5.53 eV (8.9% of the mean size) in rev-vdW-DF2, 4.46 (7.1%) in r²SCAN+rVV10, 5.67 (9.1%) in optB88-vdW and 4.88 (7.8%) in RPBE. So rev-vdW-DF2 missed our pass mark (the same).", "Against 15 barriers of small molecules on Ru, Rh, Ir and NiAl, derived from measurements (three are those of functionals that match molecular beams, one of them RPBE), the mean absolute error was 0.41 eV (46% of the mean size) in rev-vdW-DF2, 0.50 (55%) in r²SCAN+rVV10, 0.35 (39%) in optB88-vdW and 0.16 (18%) in RPBE. On average rev-vdW-DF2 put the 7 from the gas 0.56 eV (77%) too low, the 5 splittings on the surface 0.29 eV (31%) too low and the 3 recombinations 0.28 eV (22%) too high. In rev-vdW-DF2, 29 differences between them of over 0.2 eV (0.87 on average) were 58% off, and 86% had the right sign. So rev-vdW-DF2 missed our pass mark (0.2 eV and 25%, with differences under 50% off and 85% right in sign). RPBE met it. Trends between faces are barely tested. No measured case had a halogen, a precursor or a large ligand, or was on Mo or a silicide.", "Against 9 binding energies of H, O and small molecules on Ru, Rh and Ir, derived from measurements, the mean absolute error was 0.33 eV (29% of the mean size) in rev-vdW-DF2, 0.49 (43%) in r²SCAN+rVV10, 0.33 (29%) in optB88-vdW and 0.29 (25%) in RPBE. In rev-vdW-DF2, all of them were too strong. RPBE's error is mostly that of NH₃ and two alkanes, which it binds too weakly or not at all. In rev-vdW-DF2, 7 differences between them of over 0.2 eV (0.61 on average) were 25% off, and 100% had the right sign. So rev-vdW-DF2 missed our pass mark (0.2 eV and 25%, with differences under 50% off and 85% right in sign). Trends between faces are barely tested. No measured case had a halogen, a precursor or a large ligand, or was on Mo or a compound."], "this_network": {"fragments": 72, "steps": {"with a saddle": 108, "with no saddle on their lowest proposed path": 4, "with an estimated top": 3, "dropped, since a fragment of theirs falls apart by itself": 1}, "layers": 17}, "how_steps_are_given": "Each functional's list is the reaction energy and the barrier (electronic, in eV), and log10 of the rate constant per second at 200, 300 and 400 °C. All are for the bare face, and count from reactants that lie apart, so crowding changes them. A rate is the constant times each reactant's coverage, and a landing's is for one site at its dose's pressure. The bonds and the prefactor are rev-vdW-DF2's, and the prefactor goes with the electronic barrier at 300 °C. The lists of fastest steps rank only scissions, chosen transfers and desorption, and not additions or most other reverse steps, which may be faster.", "cycle": {"simulation": "rev-vdW-DF2's at 400 °C", "outcome": "self-limited growth, with solid C favoured; a dose converts or removes nearly all of the main solid within reach, so the amounts may depend on that assumed depth", "its last cycle's balance for each Mo atom, to two figures, without traces but with side reactions, which an endless supply of gas can make huge": "36000 MoCl5(g) + 62 SiH3N(CH3)2(g) → MoSi2(s) + 36000 MoCl4(g) + 0.12 SiCl3N(CH3)2(g) + 52 SiCl4(g) + 62 CH3NCH2(g) + 8.6 SiCl2(g) + 0.1 C2H2(g) + 18000 Cl2(g) + 0.2 HCN(g) + 120 H2(g) + 0.12 Cl(g)", "doubt": "For its gases to leave at 400 °C, the model's crowding has to weaken their binding: MoCl4's by at least 2.4 eV and Cl2's by at least 2.4 eV. On a real face they may stay, or react in another way.", "route": "One closed route along that cycle's net flows, for one unit of MoSi2. Others run beside it, so its net reaction needn't be the balance.", "net": {"reaction": "MoCl5(g) + 13/4 SiH3N(CH3)2(g) → MoSi2(s) + 5/4 SiCl4(g) + 13/4 CH3NCH2(g) + 13/2 H2(g)", "electronic energy, and free energy at 200, 300 and 400 °C with each gas at 1 bar, in eV": {"rev-vdW-DF2": [-0.26, -4.67, -5.43, -6.2], "r²SCAN+rVV10": [0.1, -4.32, -5.08, -5.85], "optB88-vdW": [0.36, -4.05, -4.81, -5.58], "RPBE": [-0.49, -4.9, -5.66, -6.43]}, "agreement": "The functionals agree on the sign at 300 °C, where they differ by up to 0.85 eV, or 16% of its mean size.", "by_other_methods": {"about": "Enthalpy at 298 K, partly from measurement. The gases and the solid's free atoms are in each method, in Gaussians, with rev-vdW-DF2's vibrations. The atoms condense by their elements' measured enthalpies of sublimation (CRC Handbook, 2000), and a compound forms from its elements in rev-vdW-DF2. It has no spin–orbit coupling, whose lowering of a heavy atom would put deposition further downhill. No rate or simulation uses it. Against the tabulated enthalpies of 12 reductions of gaseous halides and oxides by H₂, the mean absolute error was 0.46 eV (20% of the mean size) in ωB97M-V, 0.55 (23%) in ωB97M(2) and 0.35 (15%) in CCSD(T). So ωB97M-V missed our pass mark (0.5 eV and 15%). On the 26 reactions by which the slabs' methods were checked, the mean absolute error was 0.72 eV (21% of the mean size) in ωB97M-V, 0.85 (25%) in ωB97M(2) and 0.32 (9.4%) in CCSD(T). On the 3 that burn ligands, the mean absolute error was 1.68 eV (2.7% of the mean size) in ωB97M-V, 1.68 (2.7%) in ωB97M(2) and 0.32 (2.1%) in CCSD(T) (on the 1 that gave a value). No scored case had Rh or Ir.", "enthalpy_at_25_°C_eV": {"CCSD(T)": -2.48, "ωB97M-V": -2.22, "ωB97M(2)": -1.77}}}, "doses": [{"dose": "MoCl5", "sum": "MoCl5(g) + 5/4 Si* → Mo(s) + 5/4 SiCl4(g)", "steps": [{"step": "MoCl5(g) → MoCl5*", "rev-vdW-DF2": [-5.8, 0.0, 3.7, 3.6, 3.6], "r²SCAN+rVV10": [-6.05, 0.0, 3.7, 3.6, 3.6], "optB88-vdW": [-5.74, 0.0, 3.7, 3.6, 3.6], "RPBE": [-3.82, 0.0, 3.7, 3.6, 3.6]}, {"step": "MoCl5* → MoCl4* + Cl*", "rev-vdW-DF2": [-0.53, 0.42, 8.6, 9.3, 9.9], "r²SCAN+rVV10": [-0.57, 0.41, 8.6, 9.4, 10.0], "optB88-vdW": [-0.55, 0.39, 8.8, 9.6, 10.1], "RPBE": [-0.53, 0.3, 9.8, 10.4, 10.8], "bonds_at_the_saddle": "Mo–Cl 3.73 Å", "log10_prefactor": 13.0}, {"step": "MoCl4* → MoCl3* + Cl*", "rev-vdW-DF2": [0.39, 0.67, 6.2, 7.4, 8.3], "r²SCAN+rVV10": [0.32, 0.59, 7.0, 8.1, 8.9], "optB88-vdW": [0.33, 0.63, 6.6, 7.8, 8.6], "RPBE": [0.2, 0.57, 7.2, 8.3, 9.0], "bonds_at_the_saddle": "Mo–Cl 3.41 Å", "log10_prefactor": 13.3}, {"step": "MoCl3* → MoCl2* + Cl*", "note": "Its lowest proposed path only rose, with no saddle, so the barrier is a lower bound for that path.", "rev-vdW-DF2": [-0.01, 0.07, 11.7, 11.8, 11.9], "r²SCAN+rVV10": [0.03, 0.05, 11.8, 11.9, 12.0], "optB88-vdW": [-0.03, 0.06, 11.8, 11.9, 11.9], "RPBE": [-0.09, 0.07, 11.7, 11.8, 11.9], "log10_prefactor": 12.4}, {"step": "MoCl2* → MoCl* + Cl*", "rev-vdW-DF2": [0.58, 0.82, 4.2, 5.7, 6.8], "r²SCAN+rVV10": [0.88, 1.15, 0.7, 2.8, 4.3], "optB88-vdW": [0.52, 0.79, 4.5, 5.9, 7.0], "RPBE": [0.34, 0.67, 5.8, 7.0, 7.9], "bonds_at_the_saddle": "Mo–Cl 3.29 Å", "log10_prefactor": 12.9}, {"step": "MoCl* → Mo* + Cl*", "rev-vdW-DF2": [0.68, 0.84, 3.5, 5.0, 6.1], "r²SCAN+rVV10": [0.81, 0.96, 2.2, 4.0, 5.2], "optB88-vdW": [0.68, 0.85, 3.4, 4.9, 6.0], "RPBE": [0.89, 1.07, 1.0, 3.0, 4.4], "bonds_at_the_saddle": "Mo–Cl 3.49 Å", "log10_prefactor": 12.4}, {"step": "Cl* + Si* → SiCl*", "times": "5/4", "rev-vdW-DF2": [0.42, 7.7, 8.5, 9.1], "r²SCAN+rVV10": [0.35, 0.54, 6.9, 7.9, 8.6], "optB88-vdW": [0.45, 0.48, 7.5, 8.4, 9.0], "RPBE": [0.19, 0.48, 7.5, 8.4, 9.0], "bonds_at_the_saddle": "Si–Cl 2.66 Å", "log10_prefactor": 12.6}, {"step": "SiCl* + Cl* → SiCl2*", "times": "5/4", "rev-vdW-DF2": [0.3, 0.42, 7.6, 8.4, 9.0], "r²SCAN+rVV10": [0.27, 0.44, 7.5, 8.3, 8.9], "optB88-vdW": [0.32, 0.44, 7.5, 8.3, 8.8], "RPBE": [0.35, 0.5, 6.8, 7.7, 8.4], "bonds_at_the_saddle": "Cl–Si 2.73 Å", "log10_prefactor": 12.2}, {"step": "SiCl2* + Cl* → SiCl3*", "times": "5/4", "rev-vdW-DF2": [0.19, 0.24, 10.2, 10.6, 10.9], "r²SCAN+rVV10": [0.36, 0.37, 8.8, 9.5, 10.0], "optB88-vdW": [0.2, 0.2, 10.5, 10.9, 11.2], "RPBE": [0.32, 0.32, 9.3, 10.0, 10.4], "bonds_at_the_saddle": "Si–Cl 2.83 Å", "log10_prefactor": 12.7}, {"step": "SiCl3* + Cl* → SiCl4*", "times": "5/4", "rev-vdW-DF2": [0.75, 4.3, 5.7, 6.7], "r²SCAN+rVV10": [0.47, 0.72, 4.6, 5.9, 6.9], "optB88-vdW": [0.45, 0.73, 4.5, 5.9, 6.9], "RPBE": [0.51, 0.75, 4.3, 5.7, 6.7], "bonds_at_the_saddle": "Si–Cl 4.05 Å", "log10_prefactor": 12.3}, {"step": "SiCl4* → SiCl4(g)", "times": "5/4", "rev-vdW-DF2": [1.82, 1.82, -3.1, 0.2, 2.4], "r²SCAN+rVV10": [1.62, 1.62, -0.9, 1.9, 3.9], "optB88-vdW": [1.85, 1.85, -3.3, -0.1, 2.2], "RPBE": [0.37, 0.37, 12.5, 13.0, 13.1], "log10_prefactor": 16.2}, {"step": "Mo* → Mo(s)", "reaction_energy_eV": {"rev-vdW-DF2": -1.89, "r²SCAN+rVV10": -2.04, "optB88-vdW": -1.8, "RPBE": -1.8}}]}, {"dose": "SiH3N(CH3)2", "sum": "Mo(s) + 13/4 SiH3N(CH3)2(g) → MoSi2(s) + 13/4 CH3NCH2(g) + 13/2 H2(g) + 5/4 Si*", "steps": [{"step": "SiH3N(CH3)2(g) → SiH3N(CH3)2*", "times": "13/4", "rev-vdW-DF2": [-1.8, 0.0, 5.0, 4.9, 4.9], "r²SCAN+rVV10": [-1.9, 0.0, 5.0, 4.9, 4.9], "optB88-vdW": [-1.71, 0.0, 5.0, 4.9, 4.9], "RPBE": [-0.54, 0.0, 5.0, 4.3, 3.7]}, {"step": "SiH3N(CH3)2* → SiH2N(CH3)2* + H*", "times": "13/4", "rev-vdW-DF2": [-0.05, 0.21, 9.8, 10.2, 10.4], "r²SCAN+rVV10": [0.03, 0.25, 9.4, 9.8, 10.2], "optB88-vdW": [-0.1, 0.22, 9.7, 10.1, 10.3], "RPBE": [-0.03, 0.26, 9.3, 9.8, 10.1], "bonds_at_the_saddle": "Si–H 1.92 Å", "log10_prefactor": 12.0}, {"step": "SiH2N(CH3)2* → SiHN(CH3)2* + H*", "times": "13/4", "rev-vdW-DF2": [-0.02, 0.35, 11.1, 11.6, 12.0], "r²SCAN+rVV10": [-0.08, 0.33, 11.3, 11.8, 12.2], "optB88-vdW": [0.04, 0.47, 9.9, 10.6, 11.2], "RPBE": [0.02, 0.22, 12.5, 12.8, 13.0], "bonds_at_the_saddle": "Si–H 2.43 Å", "log10_prefactor": 14.7}, {"step": "SiHN(CH3)2* → SiN(CH3)2* + H*", "times": "13/4", "rev-vdW-DF2": [0.06, 0.12, 13.0, 13.1, 13.1], "r²SCAN+rVV10": [0.18, 0.18, 12.0, 12.3, 12.6], "optB88-vdW": [0.07, 0.15, 13.0, 13.1, 13.1], "RPBE": [0.16, 0.16, 12.2, 12.5, 12.8], "bonds_at_the_saddle": "Si–H 2.45 Å", "log10_prefactor": 14.1}, {"step": "SiN(CH3)2* → N(CH3)2* + Si*", "times": "13/4", "rev-vdW-DF2": [0.02, 0.6, 7.3, 8.4, 9.1], "r²SCAN+rVV10": [0.07, 0.71, 6.1, 7.4, 8.3], "optB88-vdW": [0.01, 0.59, 7.3, 8.4, 9.1], "RPBE": [-0.07, 0.61, 7.2, 8.2, 9.0], "bonds_at_the_saddle": "N–Si 2.75 Å", "log10_prefactor": 13.6}, {"step": "N(CH3)2* → CH3NCH2* + H*", "times": "13/4", "rev-vdW-DF2": [-0.34, 0.93, 3.3, 4.8, 5.9], "r²SCAN+rVV10": [-0.47, 0.98, 2.8, 4.4, 5.5], "optB88-vdW": [-0.27, 0.94, 3.2, 4.8, 5.8], "RPBE": [0.01, 1.0, 2.5, 4.1, 5.3], "bonds_at_the_saddle": "C–H 1.66 Å", "log10_prefactor": 13.0}, {"step": "CH3NCH2* → CH3NCH2(g)", "times": "13/4", "rev-vdW-DF2": [2.15, 2.15, -4.0, -0.1, 2.6], "r²SCAN+rVV10": [2.36, 2.36, -6.2, -2.0, 1.0], "optB88-vdW": [2.09, 2.09, -3.3, 0.4, 3.0], "RPBE": [1.02, 1.02, 8.0, 9.8, 11.0], "log10_prefactor": 18.8}, {"step": "3 Mo(s) + Si* → Mo3Si(s)", "times": "1/3", "reaction_energy_eV": {"rev-vdW-DF2": -0.9, "r²SCAN+rVV10": -1.05, "optB88-vdW": -0.75, "RPBE": -0.99}}, {"step": "1/5 Mo3Si(s) + Si* → 3/5 MoSi2(s)", "times": "5/3", "reaction_energy_eV": {"rev-vdW-DF2": -0.26, "r²SCAN+rVV10": -0.3, "optB88-vdW": -0.15, "RPBE": -0.34}}, {"step": "2 H* → H2*", "times": "13/2", "rev-vdW-DF2": [-0.14, 0.15, 11.0, 11.3, 11.5], "r²SCAN+rVV10": [-0.21, 0.1, 11.5, 11.7, 11.8], "optB88-vdW": [-0.1, 0.22, 10.3, 10.7, 11.0], "RPBE": [-0.2, 0.11, 11.4, 11.6, 11.8], "bonds_at_the_saddle": "H–H 1.38 Å", "log10_prefactor": 12.6}, {"step": "H2* → H2(g)", "times": "13/2", "rev-vdW-DF2": [0.61, 0.61, 8.6, 9.6, 10.3], "r²SCAN+rVV10": [0.69, 0.69, 7.7, 8.9, 9.7], "optB88-vdW": [0.55, 0.55, 9.3, 10.1, 10.7], "RPBE": [0.38, 0.38, 11.1, 11.6, 12.0], "log10_prefactor": 15.0}]}]}, "competing_reactions": {"fastest_steps_of_each_reactant_and_ligand": {"MoCl5*": [{"step": "MoCl5* → MoCl4* + Cl*", "values": "as above"}, {"step": "MoCl5* + SiH3* → MoCl4* + SiH3Cl*", "rev-vdW-DF2": [-0.42, 0.59, 6.4, 7.5, 8.3], "r²SCAN+rVV10": [-0.47, 0.57, 6.6, 7.6, 8.4], "optB88-vdW": [-0.4, 0.59, 6.3, 7.4, 8.2], "RPBE": [-0.35, 0.66, 5.6, 6.8, 7.7], "bonds_at_the_saddle": "Mo–Cl 3.17 Å, Cl–Si 2.87 Å", "log10_prefactor": 12.7}, {"step": "MoCl5* + Si* → MoCl4* + SiCl*", "rev-vdW-DF2": [-0.11, 0.74, 5.0, 6.4, 7.4], "r²SCAN+rVV10": [-0.22, 0.79, 4.6, 6.0, 7.1], "optB88-vdW": [-0.09, 0.71, 5.4, 6.7, 7.7], "RPBE": [-0.34, 0.63, 6.3, 7.4, 8.3], "bonds_at_the_saddle": "Mo–Cl 3.80 Å, Cl–Si 2.39 Å", "log10_prefactor": 13.0}, {"step": "MoCl5* → MoCl5(g)", "rev-vdW-DF2": [5.8, 5.8, -42.3, -31.7, -24.3], "r²SCAN+rVV10": [6.05, 6.05, -44.9, -33.9, -26.1], "optB88-vdW": [5.74, 5.74, -41.6, -31.2, -23.8], "RPBE": [3.82, 3.82, -21.1, -14.3, -9.4], "log10_prefactor": 19.3}], "SiH3N(CH3)2*": [{"step": "SiH3N(CH3)2* → SiH2N(CH3)2* + H*", "values": "as above"}, {"step": "SiH3N(CH3)2* → N(CH3)2* + SiH3*", "rev-vdW-DF2": [0.22, 0.74, 4.9, 6.2, 7.2], "r²SCAN+rVV10": [0.37, 0.91, 3.0, 4.7, 5.9], "optB88-vdW": [0.2, 0.73, 5.0, 6.3, 7.2], "RPBE": [0.09, 0.78, 4.4, 5.8, 6.8], "bonds_at_the_saddle": "N–Si 2.58 Å", "log10_prefactor": 12.7}, {"step": "SiH3N(CH3)2* → SiH3N(CH3)2(g)", "rev-vdW-DF2": [1.8, 1.8, -0.5, 2.7, 5.0], "r²SCAN+rVV10": [1.9, 1.9, -1.6, 1.8, 4.2], "optB88-vdW": [1.71, 1.71, 0.4, 3.5, 5.6], "RPBE": [0.54, 0.54, 12.8, 13.1, 13.1], "log10_prefactor": 18.5}]}, "the_precursor_alone": {"about": "One dose and purge of the precursor on the clean face at 400 °C, in rev-vdW-DF2's simulation.", "gases_given_off_less_taken_up_per_nm2": {"MoCl5(g)": -14000, "MoCl4(g)": 14000, "Cl2(g)": 7000, "SiCl4(g)": 10, "Cl(g)": 0.048}, "left_on_each_nm2": {"Cl*": 6.9, "MoCl5*": 0.57}, "doubt": "For its gases to leave at 400 °C, the model's crowding has to weaken their binding: MoCl4's by at least 2.4 eV and Cl2's by at least 2.4 eV. On a real face they may stay, or react in another way.", "one_of_its_routes": "MoCl5(g) → MoCl4(g) + 1/2 Cl2(g)", "steps": [{"step": "MoCl5(g) → MoCl5*", "values": "as above"}, {"step": "MoCl5* → MoCl4* + Cl*", "values": "as above"}, {"step": "MoCl4* → MoCl4(g)", "rev-vdW-DF2": [5.08, 5.08, -34.6, -25.4, -18.9], "r²SCAN+rVV10": [5.08, 5.08, -34.7, -25.4, -19.0], "optB88-vdW": [4.99, 4.99, -33.7, -24.6, -18.3], "RPBE": [3.08, 3.08, -13.3, -7.8, -4.0], "log10_prefactor": 19.3}, {"step": "2 Cl* → Cl2(g)", "times": "1/2", "note": "No minimum was found for Cl2*, whose pieces stand for it.", "rev-vdW-DF2": [4.62, 4.62, -33.6, -25.2, -19.3], "r²SCAN+rVV10": [4.88, 4.88, -36.3, -27.4, -21.2], "optB88-vdW": [4.72, 4.72, -34.6, -26.0, -20.0], "RPBE": [3.93, 3.93, -26.2, -19.0, -14.0], "log10_prefactor": 15.5}]}, "by_thermodynamics": {"about": "Each reactant's most favourable overall reaction by itself or with the film, whatever its rate, among the calculated solids and this network's gases, by rev-vdW-DF2's free energy at 300 °C.", "MoCl5": {"reaction": "1.321 MoSi2(s) + MoCl5(g) → 0.4643 Mo5Si3(s) + 5/4 SiCl4(g)", "electronic energy, and free energy at 200, 300 and 400 °C with each gas at 1 bar, in eV": {"rev-vdW-DF2": [-2.58, -2.65, -2.66, -2.68], "r²SCAN+rVV10": [-2.73, -2.8, -2.82, -2.83], "optB88-vdW": [-2.62, -2.69, -2.71, -2.72], "RPBE": [-2.53, -2.6, -2.62, -2.63]}, "agreement": "The functionals agree on the sign at 300 °C, where they differ by up to 0.20 eV, or 7% of its mean size."}, "SiH3N(CH3)2": {"reaction": "SiH3N(CH3)2(g) → 1/4 Si3N4(s) + 1/4 SiC(s) + H2(g) + 7/4 CH4(g)", "electronic energy, and free energy at 200, 300 and 400 °C with each gas at 1 bar, in eV": {"rev-vdW-DF2": [-2.97, -3.84, -4.0, -4.16], "r²SCAN+rVV10": [-3.24, -4.11, -4.27, -4.43], "optB88-vdW": [-3.0, -3.87, -4.04, -4.19], "RPBE": [-2.63, -3.5, -3.66, -3.82]}, "agreement": "The functionals agree on the sign at 300 °C, where they differ by up to 0.61 eV, or 15% of its mean size."}}, "decomposition_in_the_gas": {"method": "Single points in Gaussian bases in our DFT code, on PBE0-D3(BJ) structures, for the single steps that a search with the learned potential OrbMol-v2 found likeliest. Saddles have transition-state theory's rates, and bonds that break without one a ceiling, from rejoining at every collision. The rates are for 10 Pa of the vapour in 100 Pa of N2, and are forward ones alone, so less is lost where the products rejoin. Surfaces, chains and routes of several steps aren't counted, and can be far faster. Against 5 measured rates of silanes' and aluminium alkyls' eliminations at high pressure, the rates were off by a mean factor of 18.1 in ωB97M-V, 19.8 in PBE0-D3(BJ) and 86.0 in r²SCAN-D4. As free-energy barriers, in ωB97M-V, 8 differences between them of over 0.2 eV (0.68 on average) were 29% off, and 100% had the right sign. So ωB97M-V missed our pass mark (tenfold, with differences under 50% off and 85% right in sign). No transition metal's rate was checked, nor the slowing at low pressure. These rates aren't in the simulation.", "MoCl5": {"fastest_at_400_°C": "MoCl5 → MoCl4 + Cl", "log10 of a ceiling on the calculated channels' forward rate per second at 200, 300 and 400 °C": {"ωB97M-V": [-2.2, 0.4, 2.0], "PBE0-D3(BJ)": [-3.7, -0.8, 1.1], "r²SCAN-D4": [-5.9, -2.4, -0.1], "ωB97M(2)": [-4.0, -1.0, 0.9], "CCSD(T)": [-3.0, -0.3, 1.5]}}, "SiH3N(CH3)2": {"fastest_at_400_°C": "SiH3N(CH3)2 → SiHN(CH3)2 + H2", "log10 of the calculated channels' forward rate per second at 200, 300 and 400 °C": {"ωB97M-V": [-14.8, -9.8, -6.3], "PBE0-D3(BJ)": [-13.4, -8.7, -5.3], "r²SCAN-D4": [-12.9, -8.3, -4.9], "ωB97M(2)": [-15.8, -10.6, -7.0], "CCSD(T)": [-15.0, -10.0, -6.5]}}}}, "simulated_growth": {"about": "Simulated every 25 °C. Growth is the metal's atoms a nm² in the last cycle, and counts from 0.15. It's unlimited, as in chemical vapour deposition, if it's over 30 or if a dose of the precursor by itself still deposits over a quarter as much after 200 to 1,900 s of it, on the shared steps, which lack any traps or routes that this cycle's add. That deposit may then still be changing, by tenfold or more. What one reactant deposits otherwise is named at about that share, and etching is a net loss of the metal. Such rates assume an endless supply of gas. Self-limited growth needn't be saturated, since the cycle may clear the residues that stop a reactant by itself. A window is where growth is self-limited, the metal's share of the deposit is within 9 at.% of the film's, the precursor doesn't go on depositing with its residues, and no foreign solid is named. One is named only if it's favoured at the end of every dose (in unlimited growth, of the precursor's), among the elements and the incomplete set of compounds, nearly all binary, that were calculated. The face also has to hold over one atom a nm² of each of its foreign elements, even if only in whole ligands, so a solid may be favoured within a window too. Of several, the one that gains most for each of its atoms is named, though another may be more stable. Where the cycles swing, and no solid passes that test in all of them, one that passes it in over half of them is named. All four functionals put every checked deposition from a halide, a carbonyl or RuO4 too far uphill, by about half of its enthalpy's mean size, so a lack of growth, or etching, may be false even where they agree.", "doubt": "MoCl4 leaves as fast as its vapour pressure in the model allows at 75 °C in optB88-vdW. That rate is an upper bound, and the pressure can be several powers of ten off, so any etching, onset or end of growth there is unsure. Up to 400 °C the film is etched as MoCl4 in only some functionals (375 to 400 °C in RPBE), so that may be their error. In rev-vdW-DF2 at 100 to 400 °C a dose converts or removes nearly all of the main solid in the one layer within reach, so with a deeper reach it might go on. Whether rev-vdW-DF2 has a window rests on which adsorbates are assumed to crowd each other.", "rev-vdW-DF2": {"outcomes": {"50 to 75 °C": "no growth of MoSi2", "100 to 125 °C": "no growth of MoSi2; a dose converts or removes nearly all of the main solid within reach, so the amounts may depend on that assumed depth", "150 to 375 °C": "no growth of MoSi2, with solid C favoured; a dose converts or removes nearly all of the main solid within reach, so the amounts may depend on that assumed depth", "400 to 650 °C": "self-limited growth, with solid C favoured; a dose converts or removes nearly all of the main solid within reach, so the amounts may depend on that assumed depth"}, "°C": [100, 150, 200, 250, 300, 350, 400], "Mo in a cycle": [0, 0, 0, 0, 0, 0, 0.39], "Si in a cycle": [0, 0, 0, 0, 0, 0.0073, 0.79], "Mo from the precursor alone": [0, 0, 0, 0, 0, 0, -0.018], "where_the_layer_swings_from_cycle_to_cycle_so_that_the_last_ones'_mean_is_given": "150 °C", "at_375_°C_where_the_cycles_give_no_growth": {"left_on_each_nm2": {"Si*": 14, "C2*": 5.4, "C*": 0.068}, "most_limiting_step": "CHC* + H* → C2H2*, in the dose and purge of SiH3N(CH3)2. Its barrier on the bare face is 0.79 eV. Made ten times faster both ways, it raises the growth a few cycles later from 0.034 to 0.096, the most of 37 tried that pile up no residue. Over the last 20 of 200 more cycles the mean growth is 0.1 with that haste, and 0.034 without."}}, "r²SCAN+rVV10": {"outcomes": {"50 °C": "no growth of MoSi2", "75 to 475 °C": "no growth of MoSi2, with solid C favoured; a dose converts or removes nearly all of the main solid within reach, so the amounts may depend on that assumed depth", "500 to 650 °C": "self-limited growth, with solid C favoured; a dose converts or removes nearly all of the main solid within reach, so the amounts may depend on that assumed depth"}, "°C": [100, 150, 200, 250, 300, 350, 400], "Mo in a cycle": [0, 0, 0, 0, 0, 0, 0], "Si in a cycle": [0, 0, 0, 0, 0, 0, 0], "Mo from the precursor alone": [0, 0, 0, 0, 0, 0, 0], "where_the_layer_swings_from_cycle_to_cycle_so_that_the_last_ones'_mean_is_given": "75 to 150 °C", "at_400_°C_where_the_cycles_give_no_growth": {"left_on_each_nm2": {"Si*": 14, "C2*": 5.0, "C*": 0.074}, "most_limiting_step": "MoCl* → Mo* + Cl*, in the dose and purge of MoCl5. Its barrier on the bare face is 0.96 eV. Made ten times faster both ways, it raises the growth a few cycles later from 0.0014 to 0.0072, the most of 43 tried that pile up no residue. Over the last 20 of 200 more cycles the mean growth is 0.0074 with that haste, and 0.0015 without. It makes a bare adatom, which real growth may not need."}}, "optB88-vdW": {"outcomes": {"50 to 75 °C": "no growth of MoSi2", "100 °C": "no growth of MoSi2; a dose converts or removes nearly all of the main solid within reach, so the amounts may depend on that assumed depth", "125 to 400 °C": "no growth of MoSi2, with solid C favoured; a dose converts or removes nearly all of the main solid within reach, so the amounts may depend on that assumed depth", "425 to 650 °C": "self-limited growth, with solid C favoured; a dose converts or removes nearly all of the main solid within reach, so the amounts may depend on that assumed depth"}, "°C": [100, 150, 200, 250, 300, 350, 400], "Mo in a cycle": [0, 0.0073, 0, 0, 0, 0.012, 0.099], "Si in a cycle": [0, 0.015, 0, 0, 0, 0.025, 0.2], "Mo from the precursor alone": [0, 0, 0, 0, 0, 0, -0.27], "earlier_cycles_that_did_grow_where_the_last_doesn't,_if_ten_or_more": {"125 °C": 17, "400 °C": 15}, "at_400_°C_where_the_cycles_give_no_growth": {"left_on_each_nm2": {"Si*": 14, "C2*": 5.5, "C*": 0.079}, "most_limiting_step": "CHC* + H* → C2H2*, in the dose and purge of SiH3N(CH3)2. Its barrier on the bare face is 0.80 eV. Made ten times faster both ways, it raises the growth a few cycles later from 0.099 to 0.45, the most of 31 tried that pile up no residue. Over the last 20 of 200 more cycles the mean growth is 0.49 with that haste, and 0.099 without."}}, "RPBE": {"outcomes": {"50 to 350 °C": "no growth of MoSi2, with solid C favoured; a dose converts or removes nearly all of the main solid within reach, so the amounts may depend on that assumed depth", "375 to 650 °C": "etching, with solid C favoured; a dose converts or removes nearly all of the main solid within reach, so the amounts may depend on that assumed depth"}, "°C": [100, 150, 200, 250, 300, 350, 400], "Mo in a cycle": [0, 0, 0, 0, 0, -0.074, -0.7], "Si in a cycle": [0, 0, 0, 0, -0.0072, -0.15, -1.4], "Mo from the precursor alone": [0, 0, 0, 0, -0.011, "etches all within reach", "etches all within reach"], "still_changing_in_the_last_cycle": "50, 375 and 425 to 450 °C", "at_350_°C_where_the_cycles_give_no_growth": {"left_on_each_nm2": {"Si*": 9.4, "C2*": 2.2, "C*": 0.3}}}, "rev-vdW-DF2, if every adsorbate crowds every other": {"50 to 175 °C": "no growth of MoSi2, with solid MoCl2 favoured", "200 °C": "no growth of MoSi2, with solid C favoured; a dose converts or removes nearly all of the main solid within reach, so the amounts may depend on that assumed depth", "225 °C": "no growth of MoSi2, with solid MoCl2 favoured", "250 °C": "no growth of MoSi2, with solid C favoured; a dose converts or removes nearly all of the main solid within reach, so the amounts may depend on that assumed depth", "275 °C": "no growth of MoSi2; a dose converts or removes nearly all of the main solid within reach, so the amounts may depend on that assumed depth", "300 °C": "self-limited growth; a dose converts or removes nearly all of the main solid within reach, so the amounts may depend on that assumed depth", "325 °C": "self-limited growth, with solid C favoured; a dose converts or removes nearly all of the main solid within reach, so the amounts may depend on that assumed depth", "350 °C": "no growth of MoSi2, with solid C favoured; a dose converts or removes nearly all of the main solid within reach, so the amounts may depend on that assumed depth", "375 to 400 °C": "no growth of MoSi2, with solid MoCl2 favoured", "425 to 575 °C": "no growth of MoSi2, with solid C favoured; a dose converts or removes nearly all of the main solid within reach, so the amounts may depend on that assumed depth", "600 to 650 °C": "etching, with solid C favoured; a dose converts or removes nearly all of the main solid within reach, so the amounts may depend on that assumed depth"}, "rev-vdW-DF2, if a metal atom can join or leave the film with one halogen, as at a kink": {"50 to 75 °C": "no growth of MoSi2", "100 to 125 °C": "no growth of MoSi2; a dose converts or removes nearly all of the main solid within reach, so the amounts may depend on that assumed depth", "150 to 275 °C": "no growth of MoSi2, with solid C favoured; a dose converts or removes nearly all of the main solid within reach, so the amounts may depend on that assumed depth", "300 to 650 °C": "etching, with solid C favoured; a dose converts or removes nearly all of the main solid within reach, so the amounts may depend on that assumed depth"}}, "one_simulated_cycle": {"about": "Cycle 59 of rev-vdW-DF2's simulation at 400 °C, on each nm². Only the largest amounts are given.", "doses": [{"dose": "MoCl5", "gases_given_off_less_taken_up": {"MoCl5(g)": -14000, "MoCl4(g)": 14000, "Cl2(g)": 7000, "SiCl4(g)": 20, "SiCl2(g)": 3.3, "Cl(g)": 0.048}, "left_after_its_purge": {"C2*": 5.4, "Cl*": 0.28}, "change_in_solids": {"Mo(s)": 5.4, "MoSi2(s)": -5.0}}, {"dose": "SiH3N(CH3)2", "gases_given_off_less_taken_up": {"H2(g)": 49, "SiH3N(CH3)2(g)": -24, "CH3NCH2(g)": 24, "HCN(g)": 0.079, "SiCl2(g)": 0.066, "SiCl3N(CH3)2(g)": 0.047, "C2H2(g)": 0.04}, "left_after_its_purge": {"Si*": 14, "C2*": 5.4, "C*": 0.059}, "change_in_solids": {"MoSi2(s)": 5.4, "Mo(s)": -5.4}}]}, "simulated_window_up_to_400_°C": {"rev-vdW-DF2": "none", "r²SCAN+rVV10": "none", "optB88-vdW": "none", "RPBE": "none", "agreement": "No functional has one.", "rev-vdW-DF2, if every adsorbate crowds every other": "300 °C", "rev-vdW-DF2, if a metal atom can join or leave the film with one halogen, as at a kink": "none", "self-limited growth, without the window's other conditions": {"rev-vdW-DF2": "400 °C", "r²SCAN+rVV10": "none", "optB88-vdW": "none", "RPBE": "none"}}}